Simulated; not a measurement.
{"formula": "BaSr3Ca2Mo2O12", "space_group": "R3m", "property": "spin–orbit splittings at the band edges", "method": {"name": "r²SCAN with spin–orbit coupling", "program": "dft", "known_error": "In our tests on 11 semiconductors with no atom heavier than tellurium, r²SCAN's split-off energies were typically 5% under the measured ones (in Carrier and Wei, arXiv:cond-mat/0403409), while its gaps are usually too narrow, and its spin splittings have had only one test against measurement (Sakano et al., arXiv:1205.3005)."}, "notes": ["The bands, and so the gap, were made self-consistent with spin–orbit coupling, with no atom moved.", "Coordinates of k are in the reciprocal axes of the conventional cell.", "The remaining notes are on the crystal's structure and ground state.", "The gap in r²SCAN is typically 20 to 30% too narrow, by our tests."], "structure": {"cell": {"a": 5.842, "c": 28.94}, "sites": [["Ba", "3a", 0, 0, -0.0011], ["Sr", "3a", 0, 0, 0.2416], ["Sr", "3a", 0, 0, 0.4948], ["Sr", "3a", 0, 0, 0.7472], ["Ca", "3a", 0, 0, 0.1242], ["Ca", "3a", 0, 0, 0.6242], ["Mo", "3a", 0, 0, 0.3753], ["Mo", "3a", 0, 0, 0.8747], ["O", "9b", 0.1568, 0.8432, 0.3394], ["O", "9b", 0.1559, 0.8441, 0.8376], ["O", "9b", 0.1798, 0.8202, 0.58], ["O", "9b", 0.1822, 0.8178, 0.0823]], "relaxed_in": "r²SCAN", "starting_structure": "a calculated one from the Materials Project"}, "values": {"r²SCAN_gap_without_the_coupling_eV": 2.47, "r²SCAN_gap_with_the_coupling_eV": 2.46, "valence_top_at": "Γ", "conduction_bottom_at": "zone-boundary point k = (0, 0.5, 1)", "valence_spin_splitting_meV": 0, "valence_spin_splitting_coefficient_α_eV_Å": "under 0.05", "conduction_spin_splitting_meV": 0, "conduction_spin_splitting_coefficient_α_eV_Å": "under 0.05"}, "ground_state": {"method": "r²SCAN", "program": "dft", "energy_above_hull_meV_per_atom": 52, "magnetic_order": "none"}, "notes_on_the_results": {"notes": ["Without the coupling, neither edge is a threefold level that lies clear of the other bands, so no split-off energy is given.", "Spins at the valence edge: the band's two branches lie within 1 meV of each other. Near Γ they have no splitting that is linear in k, or one with a coefficient under 0.05 eV Å. The fit gives about 0.010, which is too small to be resolved here.", "Spins at the conduction edge: the band's two branches lie within 1 meV of each other. Near the zone-boundary point k = (0, 0.5, 1) they have no splitting that is linear in k, or one with a coefficient under 0.05 eV Å. The fit gives about 0.022, which is too small to be resolved here."]}, "run_times": {"this_property": ["r²SCAN+SOC single point with band energies (20 atoms, 32 k-points, with a search for the band edges over many further k-points): 46 s on 16 vCPUs (AMD EPYC)."]}}